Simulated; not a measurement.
{"formula": "C19H15NO2S", "space_group": "P-1", "property": "orbital make-up of the electronic states", "method": {"name": "r²SCAN+rVV10, with Löwdin's projections of the states", "program": "our DFT code", "known_error": "In our tests on 61 crystals, our DFT code and VASP agreed within 0.05 eV on a centre and 1 point on a share nine times in ten, but another choice of orbitals often changes a share by 10 to 60% of itself, and typically moves a centre by 0.1 eV, or by 0.3 for an early metal's d and 0.7 for a metal's p."}, "notes": ["Our DFT code projects the states on free atoms' orbitals, made orthogonal by Löwdin's method, and our own script averages over energy, so counts and shares are approximate.", "A shell's centre is the mean energy of the middle 80% of its filled states, over all its element's atoms, and its marks are the means around their 10% and 90% points. Its count includes its share of the bonds, so a formally empty shell has one too.", "Energies are from the valence-band top, and states are counted down to −12 eV. A shell may have gaps between its marks, so its centre is a mean and needn't be a level. Weight in a distant band can pull a mark far out, and the centre too.", "The shares of the highest filled and the lowest empty state are means over any states that are degenerate with them. Those within 0.3 eV can differ, since a flatter band nearby can outweigh that state.", "The rest of the states lies in shells that aren't named, such as most elements' outer s, or in no orbital, as between the atoms.", "The remaining notes are on the crystal's structure and ground state.", "In a crystal of molecules, the gap in r²SCAN+rVV10 was typically 35 to 45% narrower than by G₀W₀ in our tests."], "caution": "Some of these results are doubtful; see the notes after them.", "structure": {"cell": {"a": 8.08, "b": 9.077, "c": 11.294, "alpha": 66.39, "beta": 76.45, "gamma": 84.24}, "sites": [["C", "2i", -0.0044, 0.3337, 0.435], ["C", "2i", 0.0276, 0.3717, 0.2066], ["C", "2i", 0.0714, 0.6717, 0.666], ["C", "2i", 0.1028, 0.196, 0.7584], ["C", "2i", 0.1326, 0.1972, 0.8725], ["C", "2i", 0.1619, 0.3836, 0.4091], ["C", "2i", 0.1537, 0.0625, 0.7235], ["C", "2i", 0.1948, 0.4208, 0.1789], ["C", "2i", 0.2133, 0.0655, 0.9583], ["C", "2i", 0.2413, 0.0646, 0.0768], ["C", "2i", 0.2338, 0.9335, 0.8035], ["C", "2i", 0.2595, 0.4263, 0.2811], ["C", "2i", 0.266, 0.9301, 0.9226], ["C", "2i", 0.3296, 1.0009, 0.3599], ["C", "2i", 0.317, 0.9326, 0.1588], ["C", "2i", 0.3575, 0.8941, 0.2858], ["C", "2i", 0.3481, 0.7971, 0.0051], ["C", "2i", 0.3708, 0.801, 0.1204], ["C", "2i", 0.4304, 0.7458, 0.3218], ["H", "2i", 0.0255, 0.6342, 0.8711], ["H", "2i", 0.0827, 0.7015, 0.466], ["H", "2i", 0.0378, 0.2976, 0.6961], ["H", "2i", 0.0931, 0.2995, 0.8995], ["H", "2i", 0.129, 0.0621, 0.6333], ["H", "2i", 0.2019, 0.7083, 0.6451], ["H", "2i", 0.1953, 0.0355, 0.3799], ["H", "2i", 0.2017, 0.1671, 0.1032], ["H", "2i", 0.2167, 0.3874, 0.4867], ["H", "2i", 0.2747, 0.4509, 0.0811], ["H", "2i", 0.2743, 0.8309, 0.7771], ["H", "2i", 0.3706, 0.9429, 0.4537], ["H", "2i", 0.4014, 0.1123, 0.3021], ["H", "2i", 0.3932, 0.6986, 0.9749], ["H", "2i", 0.4793, 0.6748, 0.4089], ["O", "2i", 0.4377, 0.5181, 0.8711], ["O", "2i", 0.4678, 0.5792, 0.6315], ["N", "2i", 0.4458, 0.6877, 0.2212], ["S", "2i", 0.4678, 0.4935, 0.2494]], "relaxed_in": "r²SCAN+rVV10", "starting_structure": "a measured one from the Crystallography Open Database"}, "values": {"filled_shells": {"C 2p": {"electrons_per_atom": 2.8, "centre_eV": -5.41, "lower_mark_eV": -9.7, "upper_mark_eV": -1.9}, "H 1s": {"electrons_per_atom": 0.7, "centre_eV": -6.42, "lower_mark_eV": -10.1, "upper_mark_eV": -3.9}, "O 2p": {"electrons_per_atom": 4.8, "centre_eV": -4.96, "lower_mark_eV": -8.4, "upper_mark_eV": -3.5}, "N 2p": {"electrons_per_atom": 3.0, "centre_eV": -5.96, "lower_mark_eV": -9.9, "upper_mark_eV": -1.7}, "S 3p": {"electrons_per_atom": 1.3, "centre_eV": -8.29, "lower_mark_eV": -10.4, "upper_mark_eV": -5.2}}, "shares_within_0.3_eV_of_the_valence_band_top_percent": {"C 2p": 90, "N 2p": 7, "H 1s": 1, "the rest": 1}, "shares_within_0.3_eV_of_the_conduction_band_bottom_percent": {"C 2p": 83, "S 3p": 4, "O 2p": 3, "N 2p": 1, "H 1s": 1, "the rest": 7}, "shares_of_the_highest_filled_state_percent": {"C 2p": 90, "N 2p": 7, "H 1s": 1, "the rest": 1}, "shares_of_the_lowest_empty_state_percent": {"C 2p": 82, "S 3p": 5, "O 2p": 3, "N 2p": 1, "H 1s": 1, "the rest": 8}}, "ground_state": {"method": "r²SCAN+rVV10", "program": "our DFT code", "energy_above_hull_meV_per_atom": 204, "magnetic_order": "none"}, "notes_on_the_results": {"notes": ["What a shell has below the lowest energy that is counted, as in the 2s bands of N, O and F, is left out, so its count can be short. That limit may run through a band here, so the marks and centres of H 1s and S 3p may depend on it.", "The remaining notes are on the crystal's structure and ground state.", "Its volume ends 6% smaller than in the measured structure from which it began. The calculation leaves out thermal and zero-point expansion."]}, "run_times": {"this_property": ["Our DFT code, r²SCAN+rVV10 single point with density of states (76 atoms, 36 k-points, 294-point k-mesh for the density of states): 2.9 min on 16 vCPUs (AMD EPYC)."]}}